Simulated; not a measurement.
{"formula": "Li2ZnMn3O8", "space_group": "P2_13", "property": "band gap and magnetic moments under pressure", "method": {"name": "r²SCAN+U (U = 1.7 eV on Mn), from cells of slightly less and more volume with the shape and atoms relaxed, at 0 K", "program": "dft", "known_error": "In our tests of r²SCAN on nine mostly stiff crystals without moments, the gap's dE/d ln V was on average 1.0 eV from the measured one and its dE/dP 7 meV per GPa, though a soft crystal's error per GPa can be many times that, and those tests say nothing of a magnet's slopes."}, "notes": ["The remaining notes are on the crystal's structure and ground state.", "In our tests on oxides, the gap in r²SCAN with a U missed measured ones by 0.5 eV on average, and was about as often too wide as too narrow.", "r²SCAN+U can choose the wrong magnetic order, or give one to a crystal that really has none."], "values": {"gap_slope_with_pressure_meV_per_GPa": 14.3, "gap_slope_with_log_volume_eV": -2.04, "least_direct_gap_slope_with_log_volume_eV": -2.05, "log_moment_slope_with_log_volume": 0.33, "hydrostatic_bulk_modulus_GPa": 142}, "structure": {"cell": {"a": 8.162}, "sites": [["Li", "4a", 0.0037, 0.0037, 0.0037], ["Li", "4a", 0.6253, 0.6253, 0.6253], ["Zn", "4a", 0.2456, 0.2456, 0.2456], ["Mn", "12b", 0.125, 0.1287, 0.6267], ["O", "4a", 0.3853, 0.3853, 0.3853], ["O", "4a", 0.8647, 0.8647, 0.8647], ["O", "12b", 0.1006, 0.1274, 0.3914], ["O", "12b", 0.1215, 0.1499, 0.8559]], "relaxed_in": "r²SCAN+U (U = 1.7 eV on Mn)", "starting_structure": "a calculated one from the Materials Project"}, "ground_state": {"method": "r²SCAN+U", "program": "dft", "energy_above_hull_meV_per_atom": 0, "band_gap_eV": 2.22, "magnetic_order": "ferromagnetic"}, "notes_on_the_results": {"notes": ["With 2% less and more volume (steps of 0.02 in ln V), and the shape and atoms relaxed, in the same magnetic order, the pressure changes by +2.97 and −2.72 GPa, which is a bulk modulus of 142 GPa.", "The r²SCAN+U gap changes by +41 meV when squeezed and by −41 meV when stretched, so dE/d ln V is −2.04 eV and dE/dP is 14.3 meV per GPa.", "The least direct gap changes by +41 meV when squeezed and by −41 meV when stretched, so its dE/d ln V is −2.05 eV and its dE/dP is 14.4 meV per GPa.", "The integral of the spin density's size, which is 0.70 μB per atom, changes by −0.65% when squeezed and by +0.69% when stretched, so d ln m/d ln V is 0.33. The net moment doesn't change.", "The remaining notes are on the crystal's structure and ground state.", "The gap depends on the magnetic order: on the k-points of the final runs in r²SCAN+U, an order with opposed spins at +5.4 meV per Mn has a gap about 0.4 eV wider than the given order's."]}, "run_times": {"this_property": ["r²SCAN+U relaxation in a fixed cell, 3 runs (56 atoms, 5×5×5 k-mesh, spin-polarised): from 77 s (4 steps) to 1.9 min (5 steps) on 16 vCPUs (AMD EPYC), summing to 4.8 min.", "r²SCAN+U single point with band energies, 3 runs (56 atoms, 5×5×5 k-mesh, bands at 10 k-points, spin-polarised): 34 to 42 s each on 16 vCPUs (AMD EPYC), summing to 1.9 min.", "Together these used 1.8 vCPU-hours."]}}